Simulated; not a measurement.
{"formula": "Co2RuGaC", "space_group": "P4/mmm", "property": "magnetic ground state among collinear orders", "method": {"name": "r²SCAN", "program": "dft", "known_error": "On metals of V to Ni other than oxides and halides in our tests, it told rightly whether a magnet has a net moment or is an antiferromagnet in 82 of 96, made strong magnets' net moments 14% too large on average, and gave moments to 13 of 22 that have no magnetic order. Its competing phases and elements may have used any of our builds. Put on one zero, their energies agreed within 0.13 meV per atom in nine of ten, but about one magnetic run in fifty ended in another state."}, "notes": ["The moments are spins alone, and a site's is that within a sphere whose radius is about 0.4 of its atom's shortest bond.", "r²SCAN puts the magnetic metals Cr, Fe and Co too low in energy beside many of their compounds, so one that has been made can seem unstable, most of all where that element is among its competing phases.", "Plain r²SCAN's moments in the antiferromagnetic metals that we tested were about right where the measured ones are large, but 1 to 2 μB too high where those are about 2 μB or less. Plain r²SCAN also gives moments, small or large, to many metals that have no magnetic order."], "caution": "Some of these results are doubtful; see the notes after them.", "values": {"magnetic_order": "antiferromagnetic", "kind_of_order_is_decided_in_this_method": true, "net_moment_μB_per_formula_unit": 0.0, "site_moments_μB": {"Co": [1.09, -1.09]}, "list_of_orders": [{"order": "the ground state's order (spins opposed in none of the Co–Co pairs at 2.65 Å, none of the other Co–Co pairs at 3.74 Å and all of the Co–Co pairs at 3.98 Å)", "energy_meV_per_magnetic_atom": -44}, {"order": "parallel spins", "energy_meV_per_magnetic_atom": 0}, {"order": "spins opposed in half of the Co–Co pairs at 2.65 Å, all of the other Co–Co pairs at 3.74 Å and none of the Co–Co pairs at 3.98 Å", "energy_meV_per_magnetic_atom": 21}, {"order": "spins opposed in all of the Co–Co pairs at 2.65 Å, none of the other Co–Co pairs at 3.74 Å and all of the Co–Co pairs at 3.98 Å (0.3 μB on Co)", "energy_meV_per_magnetic_atom": 89}]}, "structure": {"cell": {"a": 3.75, "c": 3.984}, "sites": [["Co", "2e", 0, 0.5, 0.5], ["Ru", "1a", 0, 0, 0], ["Ga", "1c", 0.5, 0.5, 0], ["C", "1b", 0, 0, 0.5]], "relaxed_in": "r²SCAN", "starting_structure": "a calculated one from the Alexandria database"}, "ground_state": {"method": "r²SCAN", "program": "dft", "energy_above_hull_meV_per_atom": 134}, "notes_on_the_results": {"notes": ["By their coarse meshes of k-points, the list's energies can be several meV off.", "Spins are parallel out to 3.75 Å, and opposed in all of the Co–Co pairs at 3.98 Å and in all at 4.79 Å. The spins form alternating (001) layers, 4.0 Å apart.", "This is the lowest state found from nine collinear starts. The list's distances and energies, per Co, are from rougher runs with fewer k-points, on the structure relaxed from parallel spins. With the two compared states relaxed and with the full k-points, this state lies 44 meV per Co below parallel spins. The list leaves out further states, from +56 up."]}}